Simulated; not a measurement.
{"material": "amorphous SiO₂/largely crystalline HfO₂ with an oxide layer of Th", "family": "dipole layers between amorphous silica and largely crystalline hafnia", "design": {"dopant": "Th", "codopant": null, "share": 50}, "added_cations_1e14_per_cm2": {"Th": 7.26}, "method": "Learned potentials made this structure. NEP89 quenched the two films, and PET-MAD relaxed them, and then, with every mass set to 25 u, melted the middle of the stack at 5000 K, held it at 3200 K for 4.5 ps, cooled it to 1400 K in 9 ps and then to 100 K, and relaxed it. r²SCAN at 500 eV (PAW, Γ point, dipole correction) then relaxed it for up to 12 steps, towards 0.12 eV/Å. Atoms tagged 0 stayed where the potentials put them, and those tagged 2 moved as one body. The undoped stacks' and crystalline oxides' values were calculated beforehand in the DFT code, with the same PAW files. A threshold shift is the vacuum step of a blank, which is the same stack with a layer of HfO₂, less this stack's.", "check_against_measurements": "This method missed its check: for six elements, differences between mean shifts were 0.32 V off, where 0.25 was allowed and predicting no change gives 0.44. That supports a large change's direction, and not its size. The other quantities are unchecked. No measured shift was compared for Th.", "limits": "There is no silicon channel, gate metal or fixed charge, and the layer was put at the interface by hand. The potentials have no explicit long-range electrostatics. PET-MAD's energies favour large dipoles more than r²SCAN's do, so it probably exaggerates differences between layers. The slab's free faces can set its gap. The melt's height is fixed by an assumed volume for each oxide, which the added thickness mostly repeats.", "note": "This is one small glass. Its step scatters from glass to glass by 0.6 to 1.2 V, depending on the layer, so only the mean of many is a prediction. A state's shares are as the DFT code divides it among the atoms, and another division would give other shares.", "zero_of_the_shifts": "The blank only adds HfO₂ to HfO₂, which should shift nothing, yet its vacuum step lies 0.26 ± 0.05 V from that of the stack with no layer, for an unknown cause. So the zero of these shifts is unsure by about that much, and those from the blank were mostly more negative than the measured ones.", "threshold_shift_of_all_cells_V": {"mean": -0.469, "standard_error": 0.066, "cells": 127, "mean_from_the_stack_with_no_layer": -0.197}, "r2SCAN": {"vacuum_step_hafnia_less_silica_eV": -0.076, "slab_gap_eV": 3.406, "highest_filled_state_shares": {"O": 0.95, "Si": 0.0, "Hf": 0.04, "Th": 0.01}, "lowest_empty_state_shares": {"O": 0.56, "Si": 0.43, "Hf": 0.0, "Th": 0.0}, "threshold_shift_V": -1.55, "largest_force_left_eV_per_angstrom": 0.47, "dopants": {"Th": {"effective_coordination_number": 5.5, "oxygen_bond_angstrom": 2.319, "share_of_its_oxygens_on_Si": 0.44, "share_of_its_oxygens_on_Hf": 0.53}}, "Si_O_Si_bridges": 39, "oxygens_on_one_Si": 17, "O_O_bonds": 0}, "structure_from_the_learned_potentials": {"cell_angstrom": [10.5, 10.5, 30.0], "elements": "O Si O O O O O O O O O O O Si Si Si O O Si Si O O O O Si Si O Si Si O Si O Si O O O O Si O Si Si O O O Si O O O O O Si O O O O O O O Si O Si O Si O O Si Si Si Si O O O O Hf O O O Hf O O O Hf O O Hf O O Hf Hf O O Hf O O O O Hf O O O O Hf Hf O Hf O Hf Hf O Hf O O O Hf O O Hf O O Hf O O O Hf Hf O Hf O O O O Hf Hf O O Hf O O O O O Hf O O O Th O O O Th O O Th O O Th Th Th O Th O O Th O O O O O", "tags": "100110001110111100110010000011100110110001111101011010011110000111001100121121222111221122211111122121222221211212221121221121112212211221112221111111111111111111111111", "positions_angstrom": [[7.272, 10.226, 11.179], [8.002, 7.991, 6.172], [7.133, 3.147, 7.543], [7.92, 6.5, 9.519], [5.919, 5.373, 10.607], [8.863, 3.274, 5.635], [6.727, 7.056, 5.785], [1.797, 2.548, 8.622], [7.487, 7.683, 11.925], [0.979, 6.208, 10.508], [6.218, 5.484, 14.042], [3.029, 1.208, 6.708], [9.406, 9.42, 12.475], [7.022, 1.302, 11.379], [0.447, 4.859, 11.372], [6.625, 9.038, 15.852], [7.755, 9.486, 5.51], [6.931, 1.698, 5.286], [4.853, 4.967, 14.718], [4.218, 0.512, 11.993], [6.109, 5.636, 7.918], [7.339, 0.576, 7.646], [0.233, 3.658, 10.315], [2.779, 5.827, 8.524], [5.842, 5.8, 6.331], [6.678, 1.872, 8.413], [9.803, 2.257, 8.091], [6.895, 0.259, 6.088], [4.273, 8.874, 9.602], [1.319, 4.955, 15.054], [1.931, 5.757, 13.753], [10.271, 7.116, 8.303], [10.006, 3.238, 6.772], [2.797, 1.292, 11.75], [4.92, 5.567, 16.252], [5.298, 10.439, 6.09], [2.76, 8.136, 9.796], [9.315, 1.945, 13.523], [10.113, 4.796, 7.218], [2.876, 5.554, 6.924], [8.895, 7.682, 8.961], [7.18, 2.037, 9.927], [1.643, 4.789, 12.457], [5.483, 1.534, 11.824], [8.283, 9.001, 11.456], [1.32, 10.132, 13.093], [8.03, 8.326, 7.756], [4.773, 3.371, 14.696], [1.516, 6.285, 6.339], [4.293, 10.304, 13.408], [1.225, 0.888, 12.054], [4.183, 9.732, 8.255], [8.092, 1.981, 12.393], [0.881, 2.665, 6.123], [4.234, 6.1, 6.2], [9.176, 8.733, 10.095], [5.128, 8.52, 15.532], [4.402, 9.834, 10.85], [2.035, 6.777, 9.542], [3.01, 3.944, 6.73], [10.464, 6.344, 6.879], [6.355, 4.455, 5.516], [4.367, 0.51, 7.293], [3.377, 0.401, 16.067], [0.546, 1.033, 10.459], [6.27, 6.314, 9.372], [2.219, 2.569, 7.042], [7.271, 3.165, 5.93], [0.403, 2.294, 9.417], [5.383, 7.706, 9.447], [9.401, 7.14, 5.873], [5.075, 1.674, 8.196], [7.265, 2.007, 20.985], [9.083, 10.094, 24.286], [3.88, 4.737, 20.888], [8.743, 10.07, 18.751], [5.583, 8.63, 22.893], [9.014, 5.928, 20.486], [2.083, 0.853, 22.706], [2.084, 3.379, 22.894], [7.334, 0.887, 24.662], [7.282, 8.629, 19.365], [5.602, 4.514, 18.963], [2.029, 2.036, 19.108], [7.332, 7.512, 23.182], [3.831, 6.138, 24.654], [8.921, 7.331, 18.97], [3.839, 3.27, 19.424], [2.084, 10.096, 24.287], [3.834, 8.946, 24.714], [9.081, 0.848, 22.703], [5.561, 0.608, 20.617], [5.61, 7.144, 19.05], [8.751, 5.868, 15.797], [0.332, 1.945, 21.063], [7.317, 7.291, 21.016], [7.23, 3.24, 19.293], [3.833, 0.888, 24.658], [2.083, 8.628, 22.895], [8.391, 4.827, 18.622], [5.584, 6.104, 22.701], [2.006, 5.883, 20.631], [3.833, 2.263, 23.187], [9.083, 3.374, 22.898], [5.583, 4.847, 24.283], [7.33, 3.698, 24.713], [3.832, 7.514, 23.184], [0.445, 3.332, 18.908], [7.332, 8.946, 24.709], [3.891, 8.569, 19.515], [9.11, 2.174, 19.132], [0.334, 3.695, 24.713], [1.367, 7.259, 13.709], [5.584, 10.097, 24.286], [9.085, 8.625, 22.895], [0.33, 6.136, 24.663], [9.111, 0.697, 20.58], [3.837, 7.261, 21.074], [9.086, 6.097, 22.702], [2.013, 0.622, 20.559], [2.077, 6.102, 22.704], [3.834, 3.697, 24.712], [0.363, 7.176, 20.949], [10.051, 4.392, 15.839], [0.333, 7.508, 23.188], [7.78, 8.648, 14.785], [5.603, 5.821, 20.633], [10.267, 9.634, 16.551], [0.334, 8.945, 24.714], [7.332, 6.139, 24.654], [2.331, 9.738, 18.924], [2.083, 4.846, 24.286], [7.332, 2.26, 23.188], [7.347, 10.008, 20.862], [2.372, 7.089, 18.994], [0.334, 2.26, 23.187], [5.583, 3.38, 22.892], [5.461, 1.921, 19.013], [3.539, 5.757, 14.082], [0.467, 5.029, 17.554], [5.586, 0.854, 22.705], [9.083, 4.845, 24.286], [0.331, 0.885, 24.658], [7.207, 2.766, 17.183], [0.272, 2.005, 12.787], [8.771, 1.044, 16.876], [7.126, 8.253, 17.224], [0.267, 9.991, 20.403], [0.142, 4.69, 20.422], [9.981, 8.861, 14.438], [10.344, 2.682, 16.946], [3.834, 1.971, 21.042], [3.106, 9.16, 14.871], [2.247, 4.536, 19.1], [9.57, 5.261, 12.04], [2.61, 5.667, 17.066], [4.95, 1.883, 16.396], [7.039, 5.954, 17.181], [3.817, 9.969, 20.95], [0.406, 8.583, 18.534], [5.522, 9.713, 19.057], [1.973, 7.746, 16.469], [7.412, 5.55, 12.265], [3.651, 3.382, 17.351], [9.246, 0.689, 14.549], [6.663, 0.15, 16.176], [7.342, 4.709, 20.863], [9.135, 3.282, 14.406]]}, "structure_after_r2SCAN": {"cell_angstrom": [10.5, 10.5, 30.0], "elements": "O Si O O O O O O O O O O O Si Si Si O O Si Si O O O O Si Si O Si Si O Si O Si O O O O Si O Si Si O O O Si O O O O O Si O O O O O O O Si O Si O Si O O Si Si Si Si O O O O Hf O O O Hf O O O Hf O O Hf O O Hf Hf O O Hf O O O O Hf O O O O Hf Hf O Hf O Hf Hf O Hf O O O Hf O O Hf O O Hf O O O Hf Hf O Hf O O O O Hf Hf O O Hf O O O O O Hf O O O Th O O O Th O O Th O O Th Th Th O Th O O Th O O O O O", "tags": "100110001110111100110010000011100110110001111101011010011110000111001100121121222111221122211111122121222221211212221121221121112212211221112221111111111111111111111111", "positions_angstrom": [[7.096, 10.212, 10.987], [8.002, 7.991, 6.172], [7.133, 3.147, 7.543], [7.91, 6.52, 9.483], [5.958, 5.415, 10.672], [8.863, 3.274, 5.635], [6.727, 7.056, 5.785], [1.797, 2.548, 8.622], [7.475, 7.771, 12.034], [0.971, 6.189, 10.494], [5.464, 5.489, 13.716], [3.029, 1.208, 6.708], [9.155, 9.783, 12.48], [6.872, 1.285, 11.3], [0.237, 4.893, 11.28], [6.316, 9.117, 15.753], [7.755, 9.486, 5.51], [6.931, 1.698, 5.286], [4.251, 5.012, 14.64], [4.058, 0.585, 11.958], [6.109, 5.636, 7.918], [7.339, 0.576, 7.646], [0.195, 3.677, 10.241], [2.779, 5.827, 8.524], [5.842, 5.8, 6.331], [6.678, 1.872, 8.413], [9.803, 2.257, 8.091], [6.895, 0.259, 6.088], [4.241, 8.878, 9.615], [0.646, 5.17, 15.07], [1.34, 5.883, 13.772], [10.271, 7.116, 8.303], [10.006, 3.238, 6.772], [2.638, 1.369, 11.724], [4.431, 5.567, 16.185], [5.298, 10.439, 6.09], [2.728, 8.138, 9.748], [9.097, 2.127, 13.455], [10.113, 4.796, 7.218], [2.876, 5.554, 6.924], [8.895, 7.682, 8.961], [7.154, 2.081, 9.91], [1.239, 4.818, 12.543], [5.328, 1.564, 11.676], [8.189, 9.085, 11.438], [1.162, 10.254, 13.112], [8.03, 8.326, 7.756], [4.091, 3.424, 14.683], [1.516, 6.285, 6.339], [4.159, 10.463, 13.407], [1.065, 0.985, 12.04], [4.183, 9.732, 8.255], [7.878, 1.93, 12.375], [0.881, 2.665, 6.123], [4.234, 6.1, 6.2], [9.151, 8.715, 10.137], [5.018, 8.343, 15.196], [4.223, 9.841, 10.874], [2.026, 6.767, 9.541], [3.01, 3.944, 6.73], [10.464, 6.344, 6.879], [6.355, 4.455, 5.516], [4.367, 0.51, 7.293], [3.084, 0.219, 16.075], [0.442, 1.06, 10.445], [6.279, 6.314, 9.398], [2.219, 2.569, 7.042], [7.271, 3.165, 5.93], [0.38, 2.305, 9.396], [5.36, 7.711, 9.474], [9.401, 7.14, 5.873], [5.075, 1.674, 8.196], [6.504, 2.154, 20.99], [8.298, 10.239, 24.3], [3.119, 4.876, 20.86], [8.039, 10.161, 18.828], [4.797, 8.775, 22.907], [8.243, 6.032, 20.54], [1.298, 0.998, 22.72], [1.298, 3.523, 22.908], [6.548, 1.032, 24.676], [6.509, 8.779, 19.399], [4.886, 4.652, 18.948], [1.205, 2.222, 19.132], [6.547, 7.657, 23.196], [3.046, 6.283, 24.668], [8.111, 7.403, 19.02], [3.062, 3.391, 19.402], [1.298, 10.24, 24.301], [3.049, 9.091, 24.728], [8.296, 0.992, 22.717], [4.783, 0.743, 20.633], [4.853, 7.285, 19.017], [7.828, 5.76, 15.638], [-0.453, 2.09, 21.11], [6.514, 7.431, 21.037], [6.495, 3.335, 19.286], [3.048, 1.033, 24.671], [1.298, 8.773, 22.909], [7.76, 4.861, 18.642], [4.798, 6.249, 22.715], [1.27, 6.038, 20.619], [3.047, 2.408, 23.201], [8.297, 3.518, 22.912], [4.798, 4.992, 24.297], [6.544, 3.842, 24.726], [3.046, 7.659, 23.198], [-0.344, 3.578, 18.879], [6.546, 9.091, 24.723], [3.101, 8.737, 19.504], [8.395, 2.271, 19.13], [-0.451, 3.84, 24.726], [0.776, 7.371, 13.606], [4.798, 10.241, 24.3], [8.299, 8.77, 22.908], [-0.455, 6.281, 24.676], [8.354, 0.848, 20.623], [3.056, 7.409, 21.063], [8.301, 6.242, 22.716], [1.238, 0.802, 20.583], [1.292, 6.247, 22.718], [3.048, 3.842, 24.726], [-0.4, 7.335, 20.95], [9.375, 4.566, 15.842], [-0.453, 7.653, 23.202], [7.673, 8.867, 14.9], [4.833, 5.962, 20.632], [9.751, 9.781, 16.714], [-0.452, 9.089, 24.728], [6.547, 6.284, 24.668], [1.53, 9.907, 18.994], [1.297, 4.991, 24.3], [6.546, 2.405, 23.202], [6.566, 10.152, 20.886], [1.594, 7.249, 18.962], [-0.452, 2.405, 23.2], [4.797, 3.525, 22.906], [4.7, 2.05, 19.022], [2.921, 5.918, 14.202], [-0.234, 5.306, 17.492], [4.8, 0.999, 22.719], [8.298, 4.99, 24.3], [-0.455, 1.03, 24.672], [6.508, 2.759, 17.197], [0.069, 2.092, 12.742], [8.18, 1.092, 16.911], [6.563, 8.42, 17.234], [-0.498, 10.13, 20.523], [-0.593, 4.857, 20.449], [9.811, 9.218, 14.449], [9.592, 2.896, 16.925], [3.047, 2.116, 21.042], [2.98, 9.082, 14.697], [1.492, 4.693, 19.076], [9.284, 5.318, 11.709], [2.025, 5.766, 17.026], [4.35, 1.959, 16.406], [6.354, 6.113, 17.269], [3.057, 10.111, 20.963], [-0.397, 8.717, 18.724], [4.763, 9.85, 19.067], [1.87, 7.82, 16.266], [7.254, 5.641, 12.519], [2.939, 3.478, 17.335], [9.036, 1.027, 14.652], [6.163, 0.232, 16.038], [6.571, 4.846, 20.855], [8.816, 3.613, 14.061]]}, "run_times": ["melt and quench of 2 cells with the learned potential PET-MAD, 64 runs (168 atoms): 2,776 to 5,001 s each on 4 vCPUs (AMD EPYC, Intel Xeon).", "r²SCAN relaxation, 127 runs (168 atoms): 162 to 802 s each on 16 vCPUs (AMD EPYC, Intel Xeon).", "HSE06 single point, 4 runs (168 atoms): 509 to 933 s each on 16 vCPUs (AMD EPYC, Intel Xeon)."]}